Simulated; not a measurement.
{"formula": "WTeSe", "space_group": "P-6m2", "property": "second-order optical susceptibility", "method": {"name": "r²SCAN perturbation theory to third order, for the electrons at low frequency with the ions held, on the structure from r²SCAN+rVV10", "program": "The DFT code, with our own scripts for the figures over directions", "known_error": "The error of these figures isn't known, since our tests against measurement counted no such run."}, "notes": ["The response has local fields but no excitons, and keeps r²SCAN's own gap, which is about 1.1 eV on its k-mesh, though a mesh can miss the band edges.", "A direction in square brackets is a lattice vector's.", "If spin–orbit coupling, which this response leaves out, makes the real gap narrower than r²SCAN's is without it, the electrons' response is probably larger, and if it closes or inverts the gap these values don't hold.", "The remaining notes are on the crystal's structure and ground state.", "The ground state's two gaps alone don't show whether spin–orbit coupling has inverted the bands.", "Without spin–orbit coupling, a narrow gap in r²SCAN+rVV10 of a compound of Sb, Te, Hg or Tl can be too wide as well as too narrow.", "With spin–orbit coupling a gap in r²SCAN+rVV10 is usually too narrow, unless the bands are inverted, so it needn't be nearer the real one than the gap without."], "caution": "Some of these results are doubtful; see the notes after them.", "structure": {"cell": {"a": 3.412, "c": 13.705}, "sites": [["W", "1a", 0, 0, 0], ["W", "1d", "1/3", "2/3", 0.5], ["Te", "2g", 0, 0, 0.365], ["Se", "2h", "1/3", "2/3", 0.1188]], "relaxed_in": "r²SCAN+rVV10", "starting_structure": "a calculated one from the Alexandria database"}, "values": {"powder_d_pm_per_V": null, "largest_d_with_pump_and_harmonic_polarised_alike_pm_per_V": null}, "ground_state": {"method": "r²SCAN+rVV10", "program": "dft", "energy_above_hull_meV_per_atom": 49, "magnetic_order": "none"}, "notes_on_the_results": {"notes": ["This run failed a check, so its figures are only in these notes, as calculated, and aren't given as values. In r²SCAN+rVV10 the least direct gap is only 0.63 eV, under our limit of 0.7 eV, below which a response of third order depends strongly on the gap, and may not be converged.", "d = χ⁽²⁾/2 in pm/V, with x along a and z along c: d₂₂ = −24.3, and symmetry gives the rest.", "Kurtz and Perry's root mean square over orientations, as for a powder, is 16.8 pm/V. With the pump and its harmonic polarised alike, d reaches 24.3 pm/V, along [1 −1 0].", "The electrons' refractive index at low frequency is 4.077 for light polarised across c and 2.709 along it. Miller's ratio, the powder's d over the cube of the mean susceptibility of 12.5, is 0.009 pm/V. The run bounds its own numerical error at 0.03 pm/V in an entry of d.", "The remaining notes are on the crystal's structure and ground state.", "Another structure of this formula, one from Alexandria in space group C2/m, lies 34 meV per atom below the crystal."]}, "run_times": {"this_property": ["r²SCAN DFPT Raman tensors and χ⁽²⁾ with their ground state (6 atoms, 98 k-points, 1,024-point k-mesh for the density and further k-points of its own for the field's response): 6.1 min on 16 vCPUs (Intel Xeon)."]}}